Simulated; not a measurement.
{"material": "amorphous SiO₂/largely crystalline HfO₂ with an oxide layer of 75% Sn and 25% Y", "family": "dipole layers between amorphous silica and largely crystalline hafnia", "design": {"dopant": "Sn", "codopant": "Y", "share": 25}, "added_cations_1e14_per_cm2": {"Sn": 5.44, "Y": 1.81}, "method": "Learned potentials made this structure. NEP89 quenched the two films, and PET-MAD relaxed them, and then, with every mass set to 25 u, melted the middle of the stack at 5000 K, held it at 3200 K for 4.5 ps, cooled it to 1400 K in 9 ps and then to 100 K, and relaxed it. r²SCAN at 500 eV (PAW, Γ point, dipole correction) then relaxed it for up to 12 steps, towards 0.12 eV/Å. Atoms tagged 0 stayed where the potentials put them, and those tagged 2 moved as one body. The undoped stacks' and crystalline oxides' values were calculated beforehand in the DFT code, with the same PAW files. A threshold shift is the vacuum step of a blank, which is the same stack with a layer of HfO₂, less this stack's.", "check_against_measurements": "This method missed its check: for six elements, differences between mean shifts were 0.32 V off, where 0.25 was allowed and predicting no change gives 0.44. That supports a large change's direction, and not its size. The other quantities are unchecked. No measured shift was compared for Sn. Measured with Y alone, in other stacks: −0.14 V for 0.1 nm of its oxide, and −0.22 V for 0.7 nm (Zheng et al., IEEE Transactions on Electron Devices, 2022).", "limits": "There is no silicon channel, gate metal or fixed charge, and the layer was put at the interface by hand. The potentials have no explicit long-range electrostatics. PET-MAD's energies favour large dipoles more than r²SCAN's do, so it probably exaggerates differences between layers. The slab's free faces can set its gap. The melt's height is fixed by an assumed volume for each oxide, which the added thickness mostly repeats.", "note": "This is one small glass. Its step scatters from glass to glass by 0.6 to 1.2 V, depending on the layer, so only the mean of many is a prediction. A state's shares are as the DFT code divides it among the atoms, and another division would give other shares.", "zero_of_the_shifts": "The blank only adds HfO₂ to HfO₂, which should shift nothing, yet its vacuum step lies 0.26 ± 0.05 V from that of the stack with no layer, for an unknown cause. So the zero of these shifts is unsure by about that much, and those from the blank were mostly more negative than the measured ones. This layer's mean shift is negative from the blank and positive from the stack with no layer, so the calculation doesn't show which way it moves a threshold.", "threshold_shift_of_all_cells_V": {"mean": -0.056, "standard_error": 0.067, "cells": 123, "mean_from_the_stack_with_no_layer": 0.187}, "r2SCAN": {"vacuum_step_hafnia_less_silica_eV": -1.526, "slab_gap_eV": 3.25, "highest_filled_state_shares": {"O": 0.94, "Si": 0.01, "Hf": 0.01, "Sn": 0.01, "Y": 0.03}, "lowest_empty_state_shares": {"O": 0.59, "Si": 0.04, "Hf": 0.06, "Sn": 0.3, "Y": 0.01}, "threshold_shift_V": 0.792, "largest_force_left_eV_per_angstrom": 0.061, "dopants": {"Sn": {"effective_coordination_number": 4.65, "oxygen_bond_angstrom": 2.013, "share_of_its_oxygens_on_Si": 0.42, "share_of_its_oxygens_on_Hf": 0.54}, "Y": {"effective_coordination_number": 5.73, "oxygen_bond_angstrom": 2.296, "share_of_its_oxygens_on_Si": 0.55, "share_of_its_oxygens_on_Hf": 0.45}}, "Si_O_Si_bridges": 39, "oxygens_on_one_Si": 18, "O_O_bonds": 0}, "structure_from_the_learned_potentials": {"cell_angstrom": [10.5, 10.5, 30.0], "elements": "O O Si O O O O O O O Si O O O Si Si O O Si Si O O Si Si O O Si O Si Si O Si Si Si Si Si O Si Si O Si O Si O O O O O Si O O O O O O Si O O O O O O O Si O O Si O O O O O O Hf Hf Hf O O O Hf O O O O O Hf O O O Hf Hf Hf O O O Hf O O O O O Hf O O O O O O O Hf O O O O Hf O Hf O O Hf Hf O O O Hf O O O O O Hf O Hf Hf Hf Hf O Hf O O O Hf O Hf Sn Y Sn O Y O Sn O O O O O O O O O Sn O O Sn O Sn O", "tags": "10100010110100101111011010000011100011111111101011110000100000100001011122112221211122111112122221211212212122121111121221112222222111121112222111111111111111111111111", "positions_angstrom": [[8.77, 9.14, 10.288], [10.096, 2.97, 6.424], [9.572, 0.042, 10.718], [10.276, 7.886, 8.547], [8.275, 9.634, 7.904], [0.673, 5.413, 7.665], [6.765, 0.522, 13.716], [6.567, 9.819, 5.759], [1.258, 6.224, 10.09], [10.163, 3.707, 11.487], [7.968, 6.648, 6.773], [7.507, 8.465, 13.208], [10.433, 0.871, 7.968], [6.603, 4.826, 8.765], [7.709, 8.632, 17.798], [10.237, 1.318, 6.414], [7.848, 3.979, 10.745], [9.478, 6.254, 12.507], [7.155, 1.914, 14.503], [2.23, 5.381, 11.078], [8.426, 7.992, 5.917], [3.619, 1.635, 11.423], [5.325, 4.006, 12.99], [3.906, 7.888, 8.323], [3.454, 6.284, 11.639], [9.047, 0.356, 5.789], [1.273, 0.52, 8.799], [5.052, 3.951, 6.943], [8.095, 9.594, 6.291], [8.754, 8.41, 8.855], [5.446, 4.099, 11.339], [4.13, 6.644, 13.084], [3.202, 2.478, 10.148], [2.573, 0.771, 6.259], [4.541, 2.48, 7.394], [5.128, 10.182, 6.424], [1.214, 0.575, 12.892], [10.292, 4.868, 12.615], [7.428, 9.985, 12.659], [6.895, 9.839, 17.039], [6.552, 4.883, 10.408], [4.653, 8.15, 12.865], [3.223, 7.059, 15.901], [2.752, 4.035, 10.415], [3.037, 0.011, 18.097], [2.347, 10.496, 7.695], [6.603, 3.146, 13.558], [4.578, 6.407, 8.174], [9.172, 3.186, 10.308], [1.434, 5.103, 12.507], [6.547, 6.473, 10.81], [9.1, 1.554, 10.316], [7.896, 7.128, 8.342], [5.435, 1.147, 7.106], [3.135, 2.264, 6.598], [9.962, 4.317, 7.386], [6.392, 1.942, 15.943], [4.354, 2.448, 9.0], [2.32, 7.533, 8.084], [6.473, 6.124, 6.416], [8.878, 5.3, 6.663], [1.109, 0.936, 5.579], [4.191, 8.461, 9.802], [0.96, 6.769, 8.559], [9.624, 3.639, 8.833], [4.681, 8.892, 7.309], [5.628, 5.337, 7.566], [1.87, 1.863, 9.438], [3.78, 10.468, 5.5], [8.986, 0.023, 12.299], [10.215, 4.273, 14.122], [0.569, 10.249, 10.098], [5.776, 5.636, 22.49], [7.031, 2.134, 24.071], [1.852, 4.447, 18.066], [5.938, 2.027, 20.355], [8.499, 5.639, 22.676], [5.777, 2.135, 22.489], [5.739, 0.386, 24.446], [5.324, 5.588, 20.166], [5.737, 7.391, 24.445], [8.201, 8.964, 19.354], [9.61, 0.516, 20.782], [2.277, 8.31, 16.168], [0.484, 3.887, 24.437], [9.615, 7.387, 22.964], [1.786, 2.146, 14.922], [1.858, 8.029, 20.271], [5.415, 4.578, 15.672], [3.163, 9.629, 19.909], [0.316, 8.722, 16.413], [7.033, 9.133, 24.071], [0.535, 0.286, 16.17], [3.251, 2.138, 22.685], [5.779, 9.132, 22.487], [9.614, 3.887, 22.963], [0.485, 0.386, 24.438], [10.495, 6.785, 15.332], [8.501, 9.136, 22.677], [7.451, 3.094, 19.677], [9.876, 7.334, 20.869], [4.363, 7.39, 22.975], [0.37, 9.153, 18.344], [8.18, 7.385, 24.494], [2.926, 3.887, 24.497], [4.759, 7.471, 20.807], [5.738, 3.889, 24.446], [4.796, 3.786, 20.855], [8.178, 3.887, 24.49], [1.776, 9.136, 24.071], [1.265, 2.463, 18.634], [0.484, 7.387, 24.438], [5.458, 4.935, 18.222], [5.256, 1.75, 18.39], [6.33, 6.101, 16.534], [3.055, 6.519, 14.31], [0.441, 1.922, 20.411], [0.527, 5.631, 22.481], [7.878, 6.151, 15.095], [1.777, 5.635, 24.07], [7.032, 5.637, 24.071], [5.063, 9.326, 18.978], [6.901, 0.354, 20.663], [9.925, 3.749, 20.778], [9.614, 0.388, 22.965], [3.249, 9.139, 22.685], [2.925, 0.388, 24.5], [3.25, 5.638, 22.684], [0.524, 2.135, 22.483], [8.18, 0.386, 24.492], [4.365, 0.388, 22.976], [4.306, 0.424, 20.911], [2.135, 1.368, 16.834], [10.414, 9.186, 20.194], [6.406, 9.027, 20.422], [4.365, 3.889, 22.974], [0.173, 5.454, 18.914], [8.579, 4.676, 19.414], [8.784, 1.883, 14.671], [0.526, 9.132, 22.483], [8.497, 2.136, 22.677], [1.778, 2.136, 24.069], [2.923, 7.387, 24.498], [1.123, 6.204, 20.523], [9.501, 5.098, 15.878], [3.207, 1.198, 13.44], [5.59, 8.16, 11.12], [3.195, 3.182, 17.003], [2.107, 4.295, 14.771], [1.548, 0.219, 20.398], [10.368, 0.739, 14.251], [7.27, 5.859, 20.206], [8.213, 4.841, 17.383], [9.962, 9.215, 14.514], [3.9, 3.409, 13.54], [4.791, 7.347, 16.117], [8.89, 8.194, 16.825], [2.642, 5.742, 16.663], [3.872, 0.676, 15.8], [2.709, 5.257, 19.714], [9.011, 7.496, 14.021], [0.566, 4.098, 16.532], [6.717, 7.375, 18.058], [5.236, 3.229, 17.034], [5.347, 5.618, 13.349], [5.054, 10.49, 17.28], [6.445, 9.905, 11.365]]}, "structure_after_r2SCAN": {"cell_angstrom": [10.5, 10.5, 30.0], "elements": "O O Si O O O O O O O Si O O O Si Si O O Si Si O O Si Si O O Si O Si Si O Si Si Si Si Si O Si Si O Si O Si O O O O O Si O O O O O O Si O O O O O O O Si O O Si O O O O O O Hf Hf Hf O O O Hf O O O O O Hf O O O Hf Hf Hf O O O Hf O O O O O Hf O O O O O O O Hf O O O O Hf O Hf O O Hf Hf O O O Hf O O O O O Hf O Hf Hf Hf Hf O Hf O O O Hf O Hf Sn Y Sn O Y O Sn O O O O O O O O O Sn O O Sn O Sn O", "tags": "10100010110100101111011010000011100011111111101011110000100000100001011122112221211122111112122221211212212122121111121221112222222111121112222111111111111111111111111", "positions_angstrom": [[8.778, 9.131, 10.285], [10.096, 2.97, 6.424], [9.586, 0.027, 10.703], [10.276, 7.886, 8.547], [8.275, 9.634, 7.904], [0.673, 5.413, 7.665], [6.808, 0.45, 13.692], [6.567, 9.819, 5.759], [1.281, 6.228, 10.087], [10.217, 3.636, 11.459], [7.968, 6.648, 6.773], [7.584, 8.41, 13.17], [10.433, 0.871, 7.968], [6.603, 4.826, 8.765], [7.817, 8.533, 17.716], [10.237, 1.318, 6.414], [7.892, 3.985, 10.746], [9.532, 6.186, 12.457], [7.232, 1.839, 14.456], [2.262, 5.372, 11.055], [8.426, 7.992, 5.917], [3.622, 1.621, 11.393], [5.398, 3.948, 12.979], [3.906, 7.888, 8.323], [3.517, 6.23, 11.612], [9.047, 0.356, 5.789], [1.273, 0.52, 8.799], [5.052, 3.951, 6.943], [8.095, 9.594, 6.291], [8.754, 8.41, 8.855], [5.486, 4.062, 11.325], [4.205, 6.579, 13.05], [3.196, 2.472, 10.131], [2.573, 0.771, 6.259], [4.541, 2.48, 7.394], [5.128, 10.182, 6.424], [1.291, 0.471, 12.87], [10.343, 4.802, 12.576], [7.479, 9.928, 12.631], [7.021, 9.75, 16.949], [6.585, 4.865, 10.405], [4.711, 8.093, 12.847], [3.318, 6.962, 15.846], [2.766, 4.03, 10.377], [3.163, -0.096, 18.018], [2.347, 10.496, 7.695], [6.684, 3.072, 13.512], [4.578, 6.407, 8.174], [9.188, 3.158, 10.298], [1.478, 5.06, 12.48], [6.604, 6.452, 10.813], [9.09, 1.529, 10.296], [7.896, 7.128, 8.342], [5.435, 1.147, 7.106], [3.135, 2.264, 6.598], [9.962, 4.317, 7.386], [6.482, 1.86, 15.898], [4.354, 2.448, 9.0], [2.32, 7.533, 8.084], [6.473, 6.124, 6.416], [8.878, 5.3, 6.663], [1.109, 0.936, 5.579], [4.206, 8.456, 9.805], [0.96, 6.769, 8.559], [9.624, 3.639, 8.833], [4.681, 8.892, 7.309], [5.628, 5.337, 7.566], [1.856, 1.87, 9.43], [3.78, 10.468, 5.5], [9.027, 0.001, 12.284], [10.263, 4.182, 14.072], [0.583, 10.235, 10.092], [5.936, 5.51, 22.409], [7.191, 2.008, 23.99], [1.97, 4.334, 17.993], [6.074, 1.903, 20.269], [8.66, 5.512, 22.595], [5.937, 2.009, 22.408], [5.899, 0.259, 24.365], [5.478, 5.469, 20.103], [5.898, 7.265, 24.364], [8.335, 8.861, 19.264], [9.759, 0.396, 20.704], [2.373, 8.216, 16.109], [0.644, 3.761, 24.356], [9.776, 7.26, 22.883], [1.853, 2.058, 14.88], [2.004, 7.9, 20.172], [5.544, 4.489, 15.624], [3.299, 9.506, 19.826], [0.416, 8.616, 16.327], [7.194, 9.007, 23.99], [0.617, 0.184, 16.117], [3.412, 2.011, 22.604], [5.94, 9.005, 22.407], [9.774, 3.76, 22.882], [0.645, 0.26, 24.357], [10.595, 6.696, 15.251], [8.661, 9.009, 22.596], [7.589, 2.966, 19.574], [10.025, 7.216, 20.79], [4.524, 7.263, 22.894], [0.497, 9.018, 18.258], [8.341, 7.258, 24.413], [3.086, 3.76, 24.416], [4.918, 7.358, 20.72], [5.898, 3.763, 24.365], [4.945, 3.66, 20.774], [8.339, 3.76, 24.409], [1.936, 9.009, 23.99], [1.373, 2.339, 18.536], [0.644, 7.26, 24.357], [5.581, 4.838, 18.158], [5.37, 1.64, 18.317], [6.428, 6.027, 16.466], [3.126, 6.432, 14.263], [0.578, 1.797, 20.333], [0.687, 5.504, 22.4], [7.966, 6.08, 15.033], [1.938, 5.508, 23.989], [7.193, 5.51, 23.99], [5.202, 9.243, 18.888], [7.044, 0.242, 20.586], [10.068, 3.626, 20.704], [9.775, 0.261, 22.884], [3.409, 9.013, 22.604], [3.085, 0.261, 24.419], [3.41, 5.512, 22.603], [0.684, 2.008, 22.402], [8.341, 0.259, 24.412], [4.525, 0.261, 22.896], [4.453, 0.294, 20.83], [2.234, 1.257, 16.78], [10.555, 9.064, 20.103], [6.542, 8.923, 20.335], [4.526, 3.763, 22.893], [0.302, 5.336, 18.849], [8.714, 4.548, 19.331], [8.859, 1.796, 14.625], [0.686, 9.006, 22.402], [8.657, 2.01, 22.596], [1.938, 2.01, 23.988], [3.084, 7.26, 24.418], [1.26, 6.079, 20.445], [9.594, 5.024, 15.815], [3.284, 1.116, 13.397], [5.623, 8.121, 11.095], [3.303, 3.071, 16.928], [2.171, 4.214, 14.703], [1.692, 0.1, 20.298], [10.444, 0.661, 14.214], [7.426, 5.735, 20.122], [8.318, 4.763, 17.317], [10.059, 9.131, 14.432], [3.981, 3.345, 13.532], [4.884, 7.266, 16.056], [8.989, 8.079, 16.741], [2.76, 5.643, 16.614], [3.966, 0.569, 15.717], [2.833, 5.121, 19.644], [9.084, 7.426, 13.966], [0.661, 4.031, 16.471], [6.814, 7.29, 18.006], [5.338, 3.145, 16.982], [5.426, 5.563, 13.333], [5.173, 10.394, 17.186], [6.479, 9.856, 11.348]]}, "run_times": ["melt and quench of 2 cells with the learned potential PET-MAD, 64 runs (167 atoms): 2,192 to 5,399 s each on 4 vCPUs (AMD EPYC, Intel Xeon).", "r²SCAN relaxation, 127 runs (167 atoms): 117 to 1,279 s each on 16 vCPUs (AMD EPYC, Intel Xeon).", "HSE06 single point, 4 runs (167 atoms): 496 to 995 s each on 16 vCPUs (AMD EPYC, Intel Xeon)."]}